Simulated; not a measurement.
{"formula": "Fe2NbIn", "space_group": "P4/mmm", "property": "orbital make-up of the electronic states", "method": {"name": "r²SCAN, with Löwdin's projections of the states", "program": "our DFT code", "known_error": "In our tests on 61 crystals, our DFT code and VASP agreed within 0.05 eV on a centre and 1 point on a share nine times in ten, but another choice of orbitals often changes a share by 10 to 60% of itself, and typically moves a centre by 0.1 eV, or by 0.3 for an early metal's d and 0.7 for a metal's p."}, "notes": ["Our DFT code projects the states on free atoms' orbitals, made orthogonal by Löwdin's method, and our own script averages over energy, so counts and shares are approximate.", "A shell's centre is the mean energy of the middle 80% of its filled states, over all its element's atoms, and its marks are the means around their 10% and 90% points. Its count includes its share of the bonds, so a formally empty shell has one too.", "Energies are from the Fermi level, and states are counted down to −12 eV, or −17 for Nb 4d, In 5s and In 5p. A shell may have gaps between its marks, so its centre is a mean and needn't be a level. Weight in a distant band can pull a mark far out, and the centre too.", "Densities of states are of both spins, and are converged to about 5%, except beside narrow peaks and in dips. Those at the Fermi level are averaged over about 0.1 eV, so beside a steep edge they take in its tail.", "The rest of the states lies in shells that aren't named, such as most elements' outer s, or in no orbital, as between the atoms. Most metals' empty p shells aren't projected on, so their neighbours' counts and shares take in part of that weight.", "These states are calculated without spin–orbit coupling, which would split In 5p.", "The remaining notes are on the crystal's structure and ground state.", "r²SCAN puts the magnetic metals Cr, Fe and Co too low in energy beside many of their compounds, so one that has been made can seem unstable, most of all where that element is among its competing phases.", "r²SCAN can give a metal moments that are too large, or that the real one lacks, and can choose the wrong order."], "structure": {"cell": {"a": 4.336, "c": 3.267}, "sites": [["Nb", "1a", 0, 0, 0], ["Fe", "2e", 0, 0.5, 0.5], ["In", "1c", 0.5, 0.5, 0]], "relaxed_in": "r²SCAN", "starting_structure": "a guess, made by putting other elements into a known structure and scaling its cell"}, "values": {"filled_shells": {"Nb 4d": {"electrons_per_atom": 4.4, "centre_eV": -2.32, "lower_mark_eV": -4.7, "upper_mark_eV": -0.7}, "Fe 3d": {"electrons_per_atom": 6.7, "centre_eV": -2.46, "lower_mark_eV": -4.0, "upper_mark_eV": -0.8}, "In 5s": {"electrons_per_atom": 1.1, "centre_eV": -6.69, "lower_mark_eV": -8.7, "upper_mark_eV": -2.7}, "In 5p": {"electrons_per_atom": 2.6, "centre_eV": -3.32, "lower_mark_eV": -6.4, "upper_mark_eV": -1.0}}, "states_at_the_fermi_level_per_eV_per_atom": 0.55, "mean_states_per_eV_per_atom_in_ranges_from_the_fermi_level": {"−1.5 to 0 eV": 1.03, "−0.3 to 0 eV": 0.61, "0 to 0.3 eV": 0.65, "0 to 1.5 eV": 0.63}, "shares_at_the_fermi_level_percent": {"Fe 3d": 44, "Nb 4d": 31, "In 5p": 5, "In 5s": 1, "the rest": 20}, "states_at_the_fermi_level_per_eV_per_atom_of_its_element": {"Nb 4d": 0.67, "Fe 3d": 0.48, "In 5s": 0.018, "In 5p": 0.11}}, "ground_state": {"method": "r²SCAN", "program": "our DFT code", "energy_above_hull_meV_per_atom": 148, "magnetic_order": "antiferromagnetic"}, "notes_on_the_results": {"notes": ["Within 1.5 eV of the Fermi level the density of states, per eV and atom and averaged over about 0.1 eV, is highest (2.02) at −1.35 eV. It stays above half of that from −1.88 to −0.98 eV, which reaches beyond those 1.5 eV. Within 1.5 eV of the Fermi level it is lowest (0.39) at +0.45 eV."]}, "run_times": {"this_property": ["Our DFT code, r²SCAN single point with density of states (8 atoms, 384 k-points, 2,250-point k-mesh for the density of states, spin-polarised): 21 s on 16 vCPUs (AMD EPYC)."]}}